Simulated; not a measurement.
{"formula": "C12H20BPSi", "space_group": "P2_1", "property": "spin–orbit splittings at the band edges", "method": {"name": "r²SCAN with spin–orbit coupling", "program": "dft", "known_error": "In our tests on 11 semiconductors with no atom heavier than tellurium, r²SCAN's split-off energies were typically 5% under the measured ones (in Carrier and Wei, arXiv:cond-mat/0403409), while its gaps are usually too narrow, and its spin splittings have had only one test against measurement (Sakano et al., arXiv:1205.3005)."}, "notes": ["The bands, and so the gap, were made self-consistent with spin–orbit coupling, with no atom moved.", "Coordinates of k are in the reciprocal axes of the conventional cell.", "The remaining notes are on the crystal's structure and ground state.", "In a crystal of molecules, the gap in r²SCAN+rVV10 was typically 35 to 45% narrower than by G₀W₀ in our tests."], "values": {"r²SCAN_gap_without_the_coupling_eV": 4.38, "r²SCAN_gap_with_the_coupling_eV": 4.38, "valence_top_at": "zone-boundary point k = (0, 0, 0.5)", "conduction_bottom_at": "Γ", "valence_spin_splitting_meV": 0, "valence_spin_splitting_coefficient_α_eV_Å": "under 0.05", "conduction_spin_splitting_meV": 0, "conduction_spin_splitting_coefficient_α_eV_Å": "under 0.05"}, "structure": {"cell": {"a": 6.239, "b": 7.395, "c": 13.679, "beta": 97.56}, "sites": [["Si", "2a", 0.2116, 0.0017, 0.2065], ["B", "2a", 0.1797, 0.968, 0.5658], ["C", "2a", 0.0584, 0.9464, 0.0023], ["C", "2a", 0.0692, 0.4566, 0.6502], ["C", "2a", 0.0696, 0.5189, 0.7584], ["C", "2a", 0.0741, 0.9528, 0.9019], ["C", "2a", 0.2259, 0.0124, 0.0715], ["C", "2a", 0.2582, 0.0231, 0.8684], ["C", "2a", 0.3029, 0.1961, 0.3837], ["C", "2a", 0.3235, 0.787, 0.268], ["C", "2a", 0.3573, 0.8106, 0.3815], ["C", "2a", 0.3704, 0.1847, 0.2787], ["C", "2a", 0.4094, 0.0841, 0.0364], ["C", "2a", 0.4265, 0.0884, 0.9361], ["P", "2a", 0.1909, 0.9865, 0.4271], ["H", "2a", 0.0578, 0.4018, 0.1503], ["H", "2a", 0.0243, 0.054, 0.5842], ["H", "2a", 0.0862, 0.3891, 0.9735], ["H", "2a", 0.1056, 0.3123, 0.6464], ["H", "2a", 0.1223, 0.6601, 0.766], ["H", "2a", 0.1582, 0.8076, 0.5798], ["H", "2a", 0.1869, 0.4391, 0.807], ["H", "2a", 0.1899, 0.5292, 0.6143], ["H", "2a", 0.1793, 0.2996, 0.3875], ["H", "2a", 0.2101, 0.676, 0.2474], ["H", "2a", 0.27, 0.0256, 0.7898], ["H", "2a", 0.3239, 0.6849, 0.4187], ["H", "2a", 0.3493, 0.0239, 0.6083], ["H", "2a", 0.3527, 0.3177, 0.2436], ["H", "2a", 0.441, 0.2336, 0.4373], ["H", "2a", 0.477, 0.7482, 0.2437], ["H", "2a", 0.4285, 0.6433, 0.0885], ["H", "2a", 0.4585, 0.6383, 0.9122], ["H", "2a", 0.4572, 0.6531, 0.7158], ["H", "2a", 0.5254, 0.8455, 0.4073]], "relaxed_in": "r²SCAN+rVV10", "starting_structure": "a measured one from the Crystallography Open Database"}, "ground_state": {"method": "r²SCAN+rVV10", "program": "dft", "energy_above_hull_meV_per_atom": 135, "magnetic_order": "none"}, "notes_on_the_results": {"notes": ["Without the coupling, neither edge is a threefold level that lies clear of the other bands, so no split-off energy is given.", "Spins at the valence edge: the band's two branches lie within 1 meV of each other. Near the zone-boundary point k = (0, 0, 0.5) they have no splitting that is linear in k, or one with a coefficient under 0.05 eV Å.", "Spins at the conduction edge: the band's two branches lie within 1 meV of each other. Near Γ they have no splitting that is linear in k, or one with a coefficient under 0.05 eV Å.", "The remaining notes are on the crystal's structure and ground state.", "Its volume ends 5% smaller than in the measured structure from which it began. The calculation leaves out thermal and zero-point expansion."]}, "run_times": {"this_property": ["r²SCAN single point, 2 runs (70 atoms): 14 s (16 k-points) and 27 s (72 k-points) on 16 vCPUs (AMD EPYC).", "r²SCAN single point with band energies, 2 runs (70 atoms, 16 k-points): 17 s (bands at 22 k-points) and 40 s (bands at 56 k-points) on 16 vCPUs (AMD EPYC).", "r²SCAN+SOC single point with band energies (70 atoms, 16 k-points, with a search for the band edges over many further k-points): 2.2 min on 16 vCPUs (AMD EPYC).", "Together these used 61 vCPU-minutes."]}}